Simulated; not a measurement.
{"formula": "BaSr3Ge2", "space_group": "Pmc2_1", "property": "spin–orbit splittings at the band edges", "method": {"name": "r²SCAN with spin–orbit coupling", "program": "dft", "known_error": "In our tests on 11 semiconductors with no atom heavier than tellurium, r²SCAN's split-off energies were typically 5% under the measured ones (in Carrier and Wei, arXiv:cond-mat/0403409), while its gaps are usually too narrow, and its spin splittings have had only one test against measurement (Sakano et al., arXiv:1205.3005)."}, "notes": ["The bands, and so the gap, were made self-consistent with spin–orbit coupling, with no atom moved."], "caution": "The crystal's structure or ground state is in some doubt; see the notes after the results.", "values": {"r²SCAN_gap_without_the_coupling_eV": 0.37, "r²SCAN_gap_with_the_coupling_eV": 0.37, "valence_top_at": "Γ", "conduction_bottom_at": "Γ", "valence_spin_splitting_meV": 1, "valence_spin_splitting_coefficient_α_eV_Å": 0.18, "conduction_spin_splitting_meV": 0, "conduction_spin_splitting_coefficient_α_eV_Å": 0.12}, "structure": {"cell": {"a": 5.222, "b": 9.624, "c": 8.385}, "sites": [["Ba", "2a", 0, 0.0761, 0], ["Sr", "2a", 0, 0.3323, 0.3713], ["Sr", "2b", 0.5, 0.1735, 0.6664], ["Sr", "2b", 0.5, 0.4254, 0.0425], ["Ge", "2a", 0, 0.3538, 0.7572], ["Ge", "2b", 0.5, 0.1524, 0.2775]], "relaxed_in": "r²SCAN", "starting_structure": "a calculated one from the Alexandria database"}, "ground_state": {"method": "r²SCAN", "program": "dft", "energy_above_hull_meV_per_atom": 4, "magnetic_order": "none"}, "notes_on_the_results": {"notes": ["Without the coupling, neither edge is a threefold level that lies clear of the other bands, so no split-off energy is given.", "Spins at the valence edge: the band's two branches lie 1.1 meV apart. The edge lies 0.003 Å⁻¹ from Γ, where time reversal makes them meet, and under 1 meV higher than the band there. Near Γ they part by 2αk, with a linear coefficient α of 0.18 eV Å along [1 0 0] and next to nothing across it. The spins keep mostly to one axis, along [0 1 0]. Their component along it makes up 100% of their squared length, with each direction of k weighted by its splitting squared.", "Spins at the conduction edge: the band's two branches lie within 1 meV of each other. Near Γ they part by 2αk, with a linear coefficient α of 0.12 eV Å along [1 0 0] and next to nothing across it. The spins keep mostly to one axis, along [0 1 0]. Their component along it makes up 100% of their squared length, with each direction of k weighted by its splitting squared.", "The remaining notes are on the crystal's structure and ground state.", "In r²SCAN, a gap as narrow as this crystal's is often half the real one, or less."]}, "run_times": {"this_property": ["r²SCAN+SOC single point with band energies (12 atoms, 54 k-points, with a search for the band edges): 8.5 min on 16 vCPUs (AMD EPYC)."]}}